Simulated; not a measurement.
{"step": "SiH2Br* → SiHBr* + H*", "face": "Mo₅Si₃(110)", "about": "Part of a network of reactions for the thermal atomic layer deposition of Mo5Si3 on itself. The slab was cut from the crystal at rev-vdW-DF2's lattice (a = 9.661, c = 4.905 Å), and is 6.8 Å thick, with its lowest 39% of atoms held and Si outermost. In rev-vdW-DF2 it had the lowest surface energy of 18 endings of 3 low-index faces that aren't polar, each in its smallest cell, at chemical potentials midway between those of the film's equilibria with its two neighbouring solids. In rev-vdW-DF2's tests of this slab with Cl, CO and an adatom, a finer k-mesh than the energies' moved an energy of adsorption by up to 0.01 eV (0.7%), a wider cell (where the site was the same) by 0.010 eV (0.5%), and more held layers by 0.11 eV (5.8%), where the percentages are of those energies' mean size.", "method": "Plane-wave PAW DFT in our DFT code. rev-vdW-DF2 made the structures and vibrations, from starts that learned potentials proposed, and r²SCAN+rVV10, optB88-vdW and RPBE are single points on those structures. optB88-vdW is close kin to rev-vdW-DF2, so their agreement shows little, and RPBE has no dispersion, so it binds large fragments too weakly. A star marks what is adsorbed. Each fragment is alone in its cell on a clean face, where a film that grows is crowded and rough. Energies are electronic, with no zero-point energy unless they say so. The slab is Mo30Si24, with its lowest 21 atoms held, in a cell of 1.01 nm² by 22.5 Å, with a dipole correction. Its k-mesh is 2×2 shifted for structures and 3×3 for energies, which are extrapolated from a Gaussian smearing of 0.2 eV. Each energy had a search for lower electronic states. rev-vdW-DF2's also tested for a magnet, and the other methods have spin only where it found one. Wavenumbers are with the slab held still, so by the reduced mass the stretch of a bond to one of its atoms is too low, by up to about half where that atom is much the lighter. Reactants and products are each at their lowest found, and apart, from runs that aren't among those timed here. Atoms count as bonded within 1.22 times the sum of their covalent radii plus 0.1 Å, and hollows of different stacking aren't told apart.", "search": "The learned potential PET-MAD began 18 scans and 40 guesses with the bonds half made, and refined the lowest, which it also tried at 24 other places. Another learned potential climbed from 32 copies of the lowest tops. DFT tried 2 of the lowest paths, and a lower one may exist. Moves between sites and conformers are taken to be faster than the step. One calculator jumped between all these structures, which is the likely cause of any warning on its trajectory's energy.", "known_errors": ["Against 15 barriers of small molecules on Ru, Rh, Ir and NiAl, derived from measurements (three are those of functionals that match molecular beams, one of them RPBE), the mean absolute error was 0.41 eV (46% of the mean size) in rev-vdW-DF2, 0.50 (55%) in r²SCAN+rVV10, 0.35 (39%) in optB88-vdW and 0.16 (18%) in RPBE. On average rev-vdW-DF2 put the 7 from the gas 0.56 eV (77%) too low, the 5 splittings on the surface 0.29 eV (31%) too low and the 3 recombinations 0.28 eV (22%) too high. In rev-vdW-DF2, 29 differences between them of over 0.2 eV (0.87 on average) were 58% off, and 86% had the right sign. So rev-vdW-DF2 missed our pass mark (0.2 eV and 25%, with differences under 50% off and 85% right in sign). RPBE met it. Trends between faces are barely tested. No measured case had a halogen, a precursor or a large ligand, or was on Mo or a silicide.", "A random 162 steps were searched again on PET-MAD alone, about three times as hard and from another seed. In rev-vdW-DF2 its top was over 0.1 eV lower (about 14% of a typical barrier) in 24, and that much higher in 11. Only 10 of the lower ones were converged saddles that lead to the products, and those were at most 0.5 eV lower.", "As a test of the program alone, VASP made r²SCAN+rVV10 single points on the same structures for 1099 steps of smaller fragments without spin. Its barriers differed from our DFT code's by a mean 0.004 eV (0.6% of their mean size), and by at most 0.03."], "outcome": "The top is a saddle that was converged on DFT's forces, with a negative curvature along its mode. DFT relaxations from its two sides gave the structures before and after it. Those could stop at 0.05 eV/Å, so either may be a shelf and no true minimum.", "top_above_the_reactants_eV": {"rev-vdW-DF2": 0.76, "r²SCAN+rVV10": 0.8, "optB88-vdW": 0.76, "RPBE": 0.79, "range": "0.04 eV, 5% of their mean size (0.04 eV without RPBE)"}, "reaction_energy_eV": {"rev-vdW-DF2": -0.08, "r²SCAN+rVV10": -0.08, "optB88-vdW": -0.08, "RPBE": -0.06, "range": "0.02 eV, of values near zero (0.00 eV without RPBE)", "signs": "agree"}, "rates": {"about": "By transition-state theory, at kT/h over the highest in free energy of the top and the two sides, with no tunnelling, diffusion or count of equivalent paths. Where two fragments meet, a constant is per site, and is to be multiplied by both coverages. The adsorbate's atoms vibrate harmonically on a rigid slab, with imaginary modes and those under 50 cm⁻¹ raised to that, which understates the entropy of what is loosely bound.", "°C": [200, 300, 400], "forward": {"rev-vdW-DF2_zero_point_change_to_the_top_eV": -0.07, "rev-vdW-DF2_prefactor_over_the_top_at_300_°C_per_s": "1.2e+13", "log10_rate_constant_per_s": {"rev-vdW-DF2": [5.6, 7.0, 8.0], "r²SCAN+rVV10": [5.2, 6.6, 7.7], "optB88-vdW": [5.7, 7.0, 8.0], "RPBE": [5.3, 6.8, 7.7], "range": [0.5, 0.4, 0.3], "range_without_RPBE": [0.5, 0.4, 0.3]}}, "backward": {"rev-vdW-DF2_zero_point_change_to_the_top_eV": -0.03, "rev-vdW-DF2_prefactor_over_the_top_at_300_°C_per_s": "9.4e+12", "log10_rate_constant_per_s": {"rev-vdW-DF2": [4.3, 5.9, 7.0], "r²SCAN+rVV10": [3.9, 5.5, 6.7], "optB88-vdW": [4.4, 5.9, 7.0], "RPBE": [4.2, 5.8, 6.9], "range": [0.5, 0.4, 0.3], "range_without_RPBE": [0.5, 0.4, 0.3]}}}, "in_rev-vdW-DF2": {"apart": {"SiH2Br*": "Si to 2 Mo; H to 1 Mo", "H*": "H to 2 Mo", "SiHBr*": "Si to 2 Mo"}, "along_the_path": {"before": {"eV_against_the_top_on_the_structures_mesh": -0.72, "parting_Si1–H3_Å": 1.64, "bonded": "Si to 2 Mo; H to 1 Mo"}, "top": {"eV_against_the_top_on_the_structures_mesh": 0.0, "parting_Si1–H3_Å": 2.77, "bonded": "Si to 2 Mo; H to 1 Si"}, "after": {"eV_against_the_top_on_the_structures_mesh": -0.47, "parting_Si1–H3_Å": 3.71, "bonded": "Si to 2 Mo; H to 1 Si"}}, "at_the_top": {"bonds_to_the_slab_Å": {"Si1–Mo(s)": [2.49, 2.52], "H3–Si(s)": [1.54]}, "own_bonds_Å": {"Si1–H2": 1.5, "Si1–Br4": 2.29}, "bader_charge_e": -0.75, "bader_charges_e": {"Si1": 1.09, "H2": -0.63, "H3": -0.55, "Br4": -0.67}, "work_function_eV": {"clean": 4.92, "with_it": 5.2}, "d_band_centre_of_the_bonded_atoms_when_clean_eV": -0.32, "largest_move_of_a_slab_atom_Å": 0.17, "wavenumbers_cm-1": "627i 30 39 89 204 272 396 479 590 734 1835 2082", "structure_Å": "Si1 0.00 0.00 1.22; H2 -0.81 0.71 2.27; H3 -2.55 -1.07 1.12; Br4 1.39 -1.27 2.52; Mo(s) 0.85 1.03 -0.88; Mo(s) -1.03 -1.01 -0.85; Si(s) -3.46 -1.69 0.04"}}, "run_times": ["a search for a fragment's poses with the learned potential PET-MAD (58 atoms): 158 s on 16 vCPUs (AMD EPYC).", "a search for a step's saddles with the learned potential PET-MAD (58 atoms): 660 s on 16 vCPUs (AMD EPYC).", "rev-vdW-DF2 search for a saddle and its ends in our DFT code, with the learned potential PET-MAD choosing the steps, 2 runs (58 atoms): 134 to 403 s each on 16 vCPUs (Intel Xeon).", "rev-vdW-DF2 relaxation of a slab in our DFT code (54 atoms): 20 s on 16 vCPUs (AMD EPYC).", "rev-vdW-DF2 single point on a slab in our DFT code, with a search for lower electronic states, 3 runs (54 to 58 atoms): 14 to 143 s each on 16 vCPUs (AMD EPYC, Intel Xeon).", "r²SCAN+rVV10 single point on a slab in our DFT code, with a search for lower electronic states, 2 runs (54 to 58 atoms): 105 to 243 s each on 16 vCPUs (Intel Xeon).", "optB88-vdW single point on a slab in our DFT code, with a search for lower electronic states, 2 runs (54 to 58 atoms): 19 to 76 s each on 16 vCPUs (AMD EPYC, Intel Xeon).", "RPBE single point on a slab in our DFT code, with a search for lower electronic states, 2 runs (54 to 58 atoms): 16 to 25 s each on 16 vCPUs (AMD EPYC, Intel Xeon).", "searches for saddles and their ends with a learned potential, and not DFT (58 atoms): 26 s on one shared H100.", "rev-vdW-DF2 force constants of an adsorbate by finite differences in our DFT code (58 atoms): 122 s on 16 vCPUs (AMD EPYC)."]}